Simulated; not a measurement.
{"material": "amorphous SiO₂/largely crystalline HfO₂ with an oxide layer of 50% Na and 50% Nb", "family": "dipole layers between amorphous silica and largely crystalline hafnia", "design": {"dopant": "Na", "codopant": "Nb", "share": 50}, "added_cations_1e14_per_cm2": {"Na": 3.63, "Nb": 3.63}, "method": "Learned potentials made this structure. NEP89 quenched the two films, and PET-MAD relaxed them, and then, with every mass set to 25 u, melted the middle of the stack at 5000 K, held it at 3200 K for 4.5 ps, cooled it to 1400 K in 9 ps and then to 100 K, and relaxed it. r²SCAN at 500 eV (PAW, Γ point, dipole correction) then relaxed it for up to 12 steps, towards 0.12 eV/Å. Atoms tagged 0 stayed where the potentials put them, and those tagged 2 moved as one body. The undoped stacks' and crystalline oxides' values were calculated beforehand in the DFT code, with the same PAW files. A threshold shift is the vacuum step of a blank, which is the same stack with a layer of HfO₂, less this stack's.", "check_against_measurements": "This method missed its check: for six elements, differences between mean shifts were 0.32 V off, where 0.25 was allowed and predicting no change gives 0.44. That supports a large change's direction, and not its size. The other quantities are unchecked. No measured shift was compared for Na. No measured shift was compared for Nb.", "limits": "There is no silicon channel, gate metal or fixed charge, and the layer was put at the interface by hand. The potentials have no explicit long-range electrostatics. PET-MAD's energies favour large dipoles more than r²SCAN's do, so it probably exaggerates differences between layers. The slab's free faces can set its gap. The melt's height is fixed by an assumed volume for each oxide, which the added thickness mostly repeats.", "note": "This is one small glass. Its step scatters from glass to glass by 0.6 to 1.2 V, depending on the layer, so only the mean of many is a prediction. A state's shares are as the DFT code divides it among the atoms, and another division would give other shares.", "zero_of_the_shifts": "The blank only adds HfO₂ to HfO₂, which should shift nothing, yet its vacuum step lies 0.26 ± 0.05 V from that of the stack with no layer, for an unknown cause. So the zero of these shifts is unsure by about that much, and those from the blank were mostly more negative than the measured ones.", "threshold_shift_of_all_cells_V": {"mean": -1.181, "standard_error": 0.086, "cells": 126, "mean_from_the_stack_with_no_layer": -0.92}, "r2SCAN": {"vacuum_step_hafnia_less_silica_eV": -0.542, "slab_gap_eV": 3.591, "highest_filled_state_shares": {"O": 0.93, "Si": 0.04, "Hf": 0.0, "Nb": 0.0, "Na": 0.02}, "lowest_empty_state_shares": {"O": 0.32, "Si": 0.02, "Hf": 0.0, "Nb": 0.66, "Na": 0.0}, "threshold_shift_V": -0.827, "largest_force_left_eV_per_angstrom": 0.086, "dopants": {"Na": {"effective_coordination_number": 5.02, "oxygen_bond_angstrom": 2.408, "share_of_its_oxygens_on_Si": 0.43, "share_of_its_oxygens_on_Hf": 0.43}, "Nb": {"effective_coordination_number": 4.54, "oxygen_bond_angstrom": 1.889, "share_of_its_oxygens_on_Si": 0.5, "share_of_its_oxygens_on_Hf": 0.25}}, "Si_O_Si_bridges": 42, "oxygens_on_one_Si": 12, "O_O_bonds": 0}, "structure_from_the_learned_potentials": {"cell_angstrom": [10.5, 10.5, 29.0], "elements": "O O Si O O O O Si Si O O Si O O O Si O O Si Si Si O O Si O O O Si O O Si Si O O O O O Si Si O O O Si Si O O Si O O Si O O O O O O O O O Si O Si Si O O O O Si Si O O Si Hf O O O Hf Hf O O O Hf O Hf O Hf Hf O O Hf Hf O O O O Hf O O O O Hf Hf O Hf Hf O O O O O O O O O Hf Hf Hf Hf O O O O O Hf O O Hf O O O O Hf O O O Hf Hf O O O Hf O O O O Nb O O Na Na O O O O Nb Nb O O O O O Nb Na Na", "tags": "10001011101011000110110111110011001110110101000100010101111001010000100011221212111121222222212221121212211211221112122212211111111212221122122111111111111111111111", "positions_angstrom": [[6.213, 0.218, 12.116], [0.514, 7.755, 8.097], [7.578, 5.099, 6.136], [5.448, 2.96, 7.49], [8.15, 1.094, 10.806], [6.96, 9.418, 5.919], [8.761, 4.179, 14.358], [5.046, 4.653, 13.572], [3.312, 0.131, 9.635], [1.35, 4.02, 5.552], [1.929, 10.201, 13.528], [0.034, 3.964, 6.536], [2.438, 0.438, 10.962], [3.777, 8.47, 14.047], [3.249, 5.728, 5.782], [6.077, 6.374, 8.39], [7.47, 6.648, 5.562], [9.613, 6.024, 9.592], [7.884, 0.258, 9.428], [3.808, 7.034, 6.546], [5.98, 4.571, 10.531], [7.562, 4.203, 10.294], [5.039, 7.69, 5.717], [5.274, 0.427, 16.044], [9.908, 4.116, 11.491], [7.273, 9.376, 10.142], [5.614, 4.385, 12.086], [4.379, 7.533, 12.865], [6.71, 7.757, 7.823], [0.316, 5.029, 7.727], [5.894, 9.496, 11.081], [1.359, 10.155, 11.959], [4.504, 6.445, 7.92], [2.979, 3.756, 7.623], [3.664, 3.88, 13.93], [4.635, 9.812, 10.108], [7.992, 2.358, 16.399], [4.164, 3.02, 8.447], [8.876, 5.113, 10.722], [6.084, 4.142, 14.691], [4.05, 3.232, 5.299], [1.707, 6.326, 9.879], [5.555, 2.891, 5.884], [7.826, 0.49, 12.35], [9.461, 0.794, 8.73], [3.743, 1.508, 8.856], [9.966, 0.881, 7.2], [5.583, 8.21, 12.019], [0.534, 10.145, 6.888], [2.902, 4.169, 6.032], [2.411, 9.718, 8.627], [5.988, 6.117, 9.974], [6.595, 4.036, 5.372], [4.798, 6.233, 13.736], [0.008, 2.388, 6.924], [3.816, 0.256, 15.353], [8.515, 6.033, 12.044], [3.32, 7.04, 11.763], [1.283, 8.607, 11.398], [0.559, 6.25, 8.738], [9.084, 4.483, 5.97], [2.836, 9.624, 14.746], [1.488, 8.949, 7.542], [4.792, 3.774, 9.751], [8.576, 0.774, 6.39], [6.12, 1.372, 5.709], [6.996, 5.216, 7.671], [7.029, 0.372, 6.645], [1.752, 7.046, 11.38], [2.605, 8.134, 6.656], [6.599, 0.377, 8.269], [6.583, 7.89, 6.198], [1.923, 2.272, 18.174], [3.093, 9.056, 19.967], [6.598, 5.609, 23.693], [1.679, 0.361, 21.887], [4.506, 3.875, 19.61], [2.79, 9.108, 22.169], [8.414, 4.048, 18.16], [9.456, 3.86, 21.688], [5.914, 3.984, 18.078], [1.892, 5.591, 18.36], [7.941, 0.342, 18.23], [9.788, 3.847, 19.565], [4.156, 2.111, 23.657], [1.945, 8.893, 18.008], [0.203, 0.358, 23.274], [4.209, 0.362, 21.693], [9.404, 2.111, 23.648], [2.793, 2.111, 22.178], [8.04, 5.608, 22.165], [9.403, 5.614, 23.644], [6.599, 9.104, 23.693], [3.032, 2.172, 19.996], [1.347, 2.109, 23.701], [5.454, 0.355, 23.278], [4.206, 3.858, 21.694], [2.722, 0.351, 18.128], [0.651, 3.962, 18.02], [6.925, 3.856, 21.886], [4.556, 7.47, 19.551], [5.453, 7.356, 23.271], [0.03, 0.476, 12.006], [5.454, 3.857, 23.279], [8.041, 2.108, 22.171], [8.371, 5.654, 20.12], [3.089, 5.608, 20.024], [1.676, 3.859, 21.888], [5.604, 5.663, 19.982], [5.588, 9.313, 19.287], [9.453, 7.358, 21.682], [6.926, 0.357, 21.884], [0.688, 7.216, 17.961], [5.952, 7.195, 17.961], [7.061, 2.273, 18.309], [0.201, 3.859, 23.276], [7.22, 8.903, 17.83], [2.79, 5.611, 22.171], [1.345, 5.611, 23.695], [9.457, 0.363, 21.686], [0.372, 5.614, 19.845], [4.204, 7.356, 21.687], [6.598, 2.105, 23.697], [4.342, 0.425, 19.468], [0.241, 1.844, 19.262], [5.895, 9.475, 16.394], [9.41, 0.302, 19.603], [5.596, 2.07, 19.812], [1.855, 2.341, 16.085], [0.262, 9.354, 19.149], [3.26, 7.305, 18.003], [0.201, 7.358, 23.268], [8.343, 8.971, 19.984], [1.672, 7.359, 21.876], [4.156, 9.107, 23.643], [8.04, 9.108, 22.163], [7.064, 5.604, 18.59], [5.29, 1.185, 17.516], [6.924, 7.358, 21.876], [1.348, 9.106, 23.693], [9.775, 7.368, 19.521], [9.405, 9.109, 23.639], [4.154, 5.611, 23.649], [1.982, 9.062, 15.997], [0.756, 3.877, 13.932], [9.865, 5.267, 13.229], [9.683, 6.796, 14.439], [6.925, 7.431, 14.711], [0.099, 1.501, 13.99], [9.773, 5.639, 16.483], [3.201, 3.882, 18.065], [1.981, 5.38, 16.136], [8.456, 7.123, 18.009], [8.584, 9.068, 16.177], [7.398, 2.751, 14.76], [8.418, 8.284, 14.523], [0.921, 6.206, 12.456], [8.214, 1.725, 13.33], [6.08, 1.336, 14.969], [8.32, 2.186, 20.021], [8.349, 9.621, 13.081], [2.156, 3.895, 15.107], [4.898, 7.349, 15.91], [10.243, 2.1, 10.615]]}, "structure_after_r2SCAN": {"cell_angstrom": [10.5, 10.5, 29.0], "elements": "O O Si O O O O Si Si O O Si O O O Si O O Si Si Si O O Si O O O Si O O Si Si O O O O O Si Si O O O Si Si O O Si O O Si O O O O O O O O O Si O Si Si O O O O Si Si O O Si Hf O O O Hf Hf O O O Hf O Hf O Hf Hf O O Hf Hf O O O O Hf O O O O Hf Hf O Hf Hf O O O O O O O O O Hf Hf Hf Hf O O O O O Hf O O Hf O O O O Hf O O O Hf Hf O O O Hf O O O O Nb O O Na Na O O O O Nb Nb O O O O O Nb Na Na", "tags": "10001011101011000110110111110011001110110101000100010101111001010000100011221212111121222222212221121212211211221112122212211111111212221122122111111111111111111111", "positions_angstrom": [[6.185, 0.321, 11.991], [0.514, 7.755, 8.097], [7.578, 5.099, 6.136], [5.448, 2.96, 7.49], [8.094, 1.244, 10.696], [6.96, 9.418, 5.919], [8.922, 4.331, 14.292], [5.155, 4.748, 13.514], [3.363, 0.11, 9.603], [1.35, 4.02, 5.552], [1.952, 10.289, 13.432], [0.034, 3.964, 6.536], [2.55, 0.431, 10.946], [3.891, 8.614, 13.866], [3.249, 5.728, 5.782], [6.077, 6.374, 8.39], [7.47, 6.648, 5.562], [9.591, 6.091, 9.52], [7.909, 0.305, 9.388], [3.808, 7.034, 6.546], [6.023, 4.57, 10.491], [7.602, 4.222, 10.21], [5.039, 7.69, 5.717], [5.43, 0.611, 15.816], [9.976, 4.217, 11.374], [7.375, 9.42, 10.114], [5.748, 4.389, 12.057], [4.474, 7.627, 12.726], [6.71, 7.757, 7.823], [0.316, 5.029, 7.727], [5.964, 9.544, 10.994], [1.395, 10.203, 11.873], [4.504, 6.445, 7.92], [2.979, 3.756, 7.623], [3.804, 3.925, 13.823], [4.703, 9.779, 9.997], [8.194, 2.426, 16.172], [4.164, 3.02, 8.447], [8.879, 5.171, 10.65], [6.226, 4.348, 14.64], [4.05, 3.232, 5.299], [1.733, 6.329, 9.84], [5.555, 2.891, 5.884], [7.787, 0.653, 12.237], [9.461, 0.794, 8.73], [3.743, 1.508, 8.856], [9.966, 0.881, 7.2], [5.726, 8.251, 11.922], [0.534, 10.145, 6.888], [2.902, 4.169, 6.032], [2.411, 9.718, 8.627], [6.0, 6.124, 9.969], [6.595, 4.036, 5.372], [4.841, 6.321, 13.602], [0.008, 2.388, 6.924], [3.975, 0.411, 15.119], [8.553, 6.1, 11.956], [3.426, 7.193, 11.59], [1.285, 8.647, 11.326], [0.559, 6.25, 8.738], [9.084, 4.483, 5.97], [2.97, 9.773, 14.578], [1.488, 8.949, 7.542], [4.807, 3.783, 9.741], [8.576, 0.774, 6.39], [6.12, 1.372, 5.709], [6.996, 5.216, 7.671], [7.029, 0.372, 6.645], [1.842, 7.119, 11.299], [2.605, 8.134, 6.656], [6.599, 0.377, 8.269], [6.583, 7.89, 6.198], [2.16, 2.431, 17.954], [3.357, 9.22, 19.72], [6.893, 5.792, 23.431], [1.974, 0.544, 21.625], [4.755, 4.053, 19.339], [3.085, 9.29, 21.907], [8.659, 4.212, 17.885], [9.751, 4.042, 21.427], [6.157, 4.149, 17.825], [2.132, 5.766, 18.111], [8.162, 0.509, 17.996], [10.028, 4.03, 19.302], [4.451, 2.294, 23.395], [2.19, 9.068, 17.839], [0.499, 0.54, 23.012], [4.504, 0.544, 21.431], [9.7, 2.293, 23.386], [3.088, 2.293, 21.916], [8.335, 5.791, 21.903], [9.698, 5.796, 23.382], [6.894, 9.286, 23.432], [3.301, 2.363, 19.742], [1.642, 2.292, 23.439], [5.75, 0.538, 23.016], [4.502, 4.04, 21.432], [2.963, 0.521, 17.909], [0.895, 4.128, 17.793], [7.22, 4.039, 21.624], [4.81, 7.63, 19.294], [5.748, 7.538, 23.01], [0.078, 0.541, 11.856], [5.749, 4.04, 23.017], [8.337, 2.29, 21.909], [8.639, 5.824, 19.844], [3.367, 5.79, 19.757], [1.971, 4.042, 21.626], [5.878, 5.833, 19.723], [5.831, 9.492, 19.031], [9.749, 7.54, 21.42], [7.221, 0.54, 21.622], [0.932, 7.401, 17.739], [6.191, 7.376, 17.714], [7.302, 2.44, 18.084], [0.496, 4.041, 23.015], [7.442, 9.084, 17.577], [3.085, 5.793, 21.909], [1.641, 5.794, 23.433], [9.753, 0.545, 21.424], [0.635, 5.791, 19.593], [4.499, 7.539, 21.425], [6.894, 2.288, 23.436], [4.603, 0.608, 19.217], [0.481, 2.006, 19.013], [6.092, 9.675, 16.152], [9.651, 0.479, 19.354], [5.858, 2.246, 19.574], [1.981, 2.436, 15.888], [0.505, 9.535, 18.936], [3.507, 7.472, 17.749], [0.496, 7.541, 23.007], [8.594, 9.146, 19.73], [1.968, 7.542, 21.615], [4.451, 9.289, 23.382], [8.335, 9.29, 21.901], [7.31, 5.777, 18.322], [5.476, 1.369, 17.286], [7.219, 7.54, 21.614], [1.643, 9.288, 23.432], [10.016, 7.545, 19.266], [9.7, 9.292, 23.377], [4.449, 5.794, 23.387], [2.164, 9.213, 15.844], [0.859, 3.938, 13.742], [9.988, 5.364, 13.09], [9.784, 6.943, 14.218], [7.013, 7.574, 14.566], [0.145, 1.574, 13.873], [10.023, 5.851, 16.271], [3.438, 4.05, 17.794], [2.109, 5.527, 15.881], [8.699, 7.311, 17.747], [8.772, 9.246, 15.911], [7.533, 2.94, 14.602], [8.505, 8.413, 14.307], [1.102, 6.244, 12.405], [8.259, 1.925, 13.123], [6.184, 1.556, 14.737], [8.58, 2.368, 19.765], [8.358, 9.797, 12.928], [2.253, 3.993, 14.92], [5.014, 7.532, 15.747], [10.233, 2.19, 10.544]]}, "run_times": ["melt and quench of 2 cells with the learned potential PET-MAD, 64 runs (164 atoms): 2,143 to 8,063 s each on 4 vCPUs (AMD EPYC, Intel Xeon).", "r²SCAN relaxation, 127 runs (164 atoms): 98 to 1,112 s each on 16 vCPUs (AMD EPYC, Intel Xeon).", "HSE06 single point, 3 runs (164 atoms): 463 to 929 s each on 16 vCPUs (AMD EPYC, Intel Xeon)."]}